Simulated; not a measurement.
{"material": "amorphous Y₀.₉Al₀.₁O₁.₅ on Si", "family": "amorphous insulators on silicon, germanium and other cubic channels", "design": {"channel": "Si", "host": "Y", "guest": "Al", "share": 0.1, "nitrogen": 0}, "what": "one periodic stack of amorphous Y₀.₉Al₀.₁O₁.₅ and Si(001), with two interfaces", "formula": "Al4Y40O82Si88", "method": "A stack is periodic, with two abrupt interfaces on Si(001), and has no native oxide, interlayer, hydrogen or fixed charge. The insulator has just enough extra anions to take the electrons of the faces' cut bonds. The insulator was melted and quenched between the faces by the learned potential PET-MAD, with every mass set to 25 u, under restraints that keep the channel whole, its back bonds free of anions, the anions apart and the film unpolarised. Then r²SCAN relaxed it for up to about eight steps at one k-point, with the channel's inner planes held, and lined up the two sides by the potentials at their atoms. The insulator's edges are medians over 6 cells of the glass alone, which PET-MAD quenched and r²SCAN relaxed. They are from PBE0 with 1/ε∞ of exact exchange, in one snapshot of PET-MAD's zero-point and 300 K vibrations. The channel's edges are HSE06's at r²SCAN's lattice, with the valence edge raised as spin–orbit coupling raises r²SCAN's. The code is our DFT code, but for the channel's lattice and spin–orbit shift and the glass's ε∞, which are VASP's.", "check_against_measurements": {"summary": "This method failed its check, against internal photoemission from one group on 12 channels and photoemission from seven groups on silicon. Between channels, a change in the insulator's conduction edge over the channel's valence edge was 0.68 eV off (root mean square), where 0.5 was allowed and predicting no change gives 0.70. A change of insulator was 0.69 eV off for electrons, against 0.64, and 0.87 for holes, against 0.92. Without silica, both were about twice as far off as predicting no change. Against internal photoemission, the conduction edges of insulators other than silica lay 0.5 eV too low on silicon, on average, and 0.5 eV too high on germanium. Barriers for holes were 0.7 eV too high on average, and Al₂O₃'s and HfO₂'s on silicon 0.9 to 2.3 eV too high. Nine of the alloy channels weren't compared, SiGe among them. The channel's gap, which the barrier for electrons subtracts, is unchecked, as are the density, the permittivity and the bonds.", "properties": {}}, "caveats": ["The potential feels no long-range field, and it sets where the ions near the interface end up, and so the interface's dipole. Melting eight pairs again in r²SCAN moved their mean barriers by up to 0.7 eV, and the standard errors leave that out.", "A stack has a gap if r²SCAN gives it over 0.3 eV at its one k-point. The others are averaged in, and the mean is unsound if they are the majority.", "By our own rule, a cell is partly crystallised if its cations' strongest Bragg peak is over half a perfect crystal's. Glassy ones have 0.15 to 0.4 of it, and some lie between.", "The hybrid's gaps of these glasses can miss those of real films by about 2 eV either way. Silica's is 9.9 eV against a measured 8.9 (Afanas'ev and Stesmans, 2000)."], "against_photoemission": "This very pair wasn't compared. In the check's Y₂O₃ on Si, the insulator's conduction edge over the channel's valence edge is 0.13 eV below the median of 2 series of measurements (whose values span 0.4 eV), and the barrier for holes is 0.14 eV below the median of 2 series of measurements (whose values span 0.8 eV). This design may miss by another amount.", "this_stack": {"electron_barrier_ev": 2.24, "hole_barrier_ev": 2.486, "r2scan_gap_at_one_k_point_ev": 1.234}, "mean_of_all_stacks": {"electron_barrier_ev": 1.835, "hole_barrier_ev": 2.892, "percent_with_a_gap": 100.0}, "partly_crystallised": false, "strongest_bragg_peak_of_the_cations": 0.324, "mean_atom_of_the_channel_faces": {"bonds_to_insulator_anions": 2.0, "bonds_to_insulator_cations": 0.0, "bonds_along_the_face": 0.0, "share_with_under_four_bonds": 0.0}, "largest_force_left_ev_angstrom": 0.137, "quench_ps": 13.8, "structure_from_learned_potential": {"lattice_angstrom": [[10.88, 0.0, 0.0], [0.0, 10.88, 0.0], [0.0, 0.0, 31.556]], "sites_fractional": [["Si", 0.0159, 0.0226, 0.4343], ["Si", 0.2259, 0.2242, 0.423], ["Si", 0.9916, 0.4554, 0.4359], ["Si", 0.2603, 0.7594, 0.425], ["Si", 0.4714, 0.968, 0.4262], ["Si", 0.7616, 0.2711, 0.4308], ["Si", 0.522, 0.5055, 0.4322], ["Si", 0.7199, 0.723, 0.4349], ["Si", 0.1183, 0.3676, 0.3838], ["Si", 0.3718, 0.1154, 0.3845], ["Si", 0.118, 0.8782, 0.3883], ["Si", 0.3761, 0.6137, 0.3886], ["Si", 0.6269, 0.3754, 0.386], ["Si", 0.8691, 0.1213, 0.3892], ["Si", 0.6218, 0.862, 0.3868], ["Si", 0.8796, 0.6184, 0.3963], ["Si", 0.9924, 0.2432, 0.3433], ["Si", 0.2439, 0.9949, 0.3429], ["Si", 0.9941, 0.7459, 0.3478], ["Si", 0.2479, 0.4968, 0.3446], ["Si", 0.4993, 0.2483, 0.3448], ["Si", 0.7462, 0.9956, 0.3455], ["Si", 0.4944, 0.7424, 0.3439], ["Si", 0.7557, 0.5036, 0.3461], ["Si", 0.125, 0.125, 0.3017], ["Si", 0.375, 0.375, 0.3017], ["Si", 0.125, 0.625, 0.3017], ["Si", 0.375, 0.875, 0.3017], ["Si", 0.625, 0.125, 0.3017], ["Si", 0.875, 0.375, 0.3017], ["Si", 0.625, 0.625, 0.3017], ["Si", 0.875, 0.875, 0.3017], ["Si", 0.0, 0.0, 0.2586], ["Si", 0.25, 0.25, 0.2586], ["Si", 0.0, 0.5, 0.2586], ["Si", 0.25, 0.75, 0.2586], ["Si", 0.5, 0.0, 0.2586], ["Si", 0.75, 0.25, 0.2586], ["Si", 0.5, 0.5, 0.2586], ["Si", 0.75, 0.75, 0.2586], ["Si", 0.125, 0.375, 0.2155], ["Si", 0.375, 0.125, 0.2155], ["Si", 0.125, 0.875, 0.2155], ["Si", 0.375, 0.625, 0.2155], ["Si", 0.625, 0.375, 0.2155], ["Si", 0.875, 0.125, 0.2155], ["Si", 0.625, 0.875, 0.2155], ["Si", 0.875, 0.625, 0.2155], ["Si", 0.0, 0.25, 0.1724], ["Si", 0.25, 0.0, 0.1724], ["Si", 0.0, 0.75, 0.1724], ["Si", 0.25, 0.5, 0.1724], ["Si", 0.5, 0.25, 0.1724], ["Si", 0.75, 0.0, 0.1724], ["Si", 0.5, 0.75, 0.1724], ["Si", 0.75, 0.5, 0.1724], ["Si", 0.125, 0.125, 0.1293], ["Si", 0.375, 0.375, 0.1293], ["Si", 0.125, 0.625, 0.1293], ["Si", 0.375, 0.875, 0.1293], ["Si", 0.625, 0.125, 0.1293], ["Si", 0.875, 0.375, 0.1293], ["Si", 0.625, 0.625, 0.1293], ["Si", 0.875, 0.875, 0.1293], ["Si", 0.0009, 0.0021, 0.0853], ["Si", 0.2493, 0.2518, 0.0851], ["Si", 0.997, 0.5029, 0.0847], ["Si", 0.2509, 0.7505, 0.0869], ["Si", 0.5014, 0.0006, 0.0876], ["Si", 0.7455, 0.2561, 0.0859], ["Si", 0.5023, 0.499, 0.0835], ["Si", 0.7508, 0.7495, 0.0838], ["Si", 0.1272, 0.3811, 0.0414], ["Si", 0.3802, 0.1251, 0.0446], ["Si", 0.1351, 0.8819, 0.0435], ["Si", 0.3714, 0.6251, 0.0421], ["Si", 0.6288, 0.3778, 0.0374], ["Si", 0.8761, 0.1358, 0.0443], ["Si", 0.6269, 0.8837, 0.0426], ["Si", 0.8743, 0.6257, 0.0379], ["Si", 0.9852, 0.2709, 0.0001], ["Si", 0.2815, 0.9856, 0.999], ["Si", 0.027, 0.7428, 0.0023], ["Si", 0.2267, 0.5279, 0.9961], ["Si", 0.5147, 0.2282, 0.9987], ["Si", 0.735, 0.0369, 0.0007], ["Si", 0.4785, 0.7722, 0.0031], ["Si", 0.7758, 0.4773, 0.9902], ["O", 0.0753, 0.5485, 0.729], ["Y", 0.3785, 0.6828, 0.6046], ["O", 0.2442, 0.0517, 0.955], ["O", 0.1109, 0.0536, 0.8698], ["O", 0.0423, 0.2054, 0.9584], ["Y", 0.0454, 0.4938, 0.7995], ["O", 0.3244, 0.2452, 0.6228], ["Y", 0.9473, 0.0647, 0.9119], ["O", 0.0368, 0.3984, 0.6394], ["O", 0.8493, 0.5689, 0.7491], ["Y", 0.8194, 0.6197, 0.5723], ["O", 0.2456, 0.4995, 0.8234], ["O", 0.8907, 0.3774, 0.98], ["O", 0.3213, 0.9061, 0.8253], ["Y", 0.9945, 0.2006, 0.6357], ["Y", 0.0006, 0.9576, 0.556], ["Y", 0.5166, 0.8018, 0.8315], ["O", 0.2886, 0.2825, 0.4646], ["O", 0.4283, 0.892, 0.5767], ["Y", 0.5471, 0.8201, 0.6927], ["O", 0.1478, 0.0614, 0.7818], ["O", 0.6557, 0.9341, 0.6441], ["Y", 0.5176, 0.4496, 0.682], ["Y", 0.4493, 0.4483, 0.8151], ["O", 0.4964, 0.8409, 0.7582], ["O", 0.4923, 0.431, 0.4752], ["Al", 0.0289, 0.7707, 0.91], ["Y", 0.7394, 0.0028, 0.4765], ["Y", 0.7259, 0.1282, 0.6724], ["O", 0.3872, 0.1596, 0.7523], ["Y", 0.1497, 0.2548, 0.5195], ["O", 0.3656, 0.8661, 0.4423], ["Y", 0.5241, 0.2197, 0.8864], ["O", 0.2483, 0.4004, 0.5512], ["Y", 0.9174, 0.4584, 0.6954], ["O", 0.1153, 0.3422, 0.8836], ["O", 0.6196, 0.6867, 0.5723], ["O", 0.8926, 0.5971, 0.637], ["O", 0.8763, 0.4946, 0.8409], ["O", 0.736, 0.4506, 0.5463], ["O", 0.6172, 0.6167, 0.4471], ["O", 0.3194, 0.0204, 0.6745], ["O", 0.0142, 0.6143, 0.8983], ["O", 0.45, 0.4907, 0.6065], ["O", 0.2034, 0.7102, 0.4682], ["O", 0.5624, 0.2485, 0.6857], ["Y", 0.3091, 0.9584, 0.8929], ["Y", 0.5624, 0.583, 0.9066], ["Y", 0.9754, 0.7386, 0.7422], ["O", 0.9326, 0.9401, 0.7696], ["Y", 0.3235, 0.8554, 0.517], ["O", 0.7965, 0.2145, 0.6155], ["Y", 0.1755, 0.2081, 0.8312], ["O", 0.3307, 0.1749, 0.8794], ["Al", 0.0475, 0.5462, 0.6167], ["O", 0.3289, 0.4452, 0.6978], ["O", 0.7471, 0.801, 0.4772], ["O", 0.1493, 0.8398, 0.542], ["O", 0.7173, 0.0445, 0.5401], ["O", 0.3829, 0.8782, 0.9823], ["O", 0.5228, 0.0233, 0.471], ["O", 0.5645, 0.4321, 0.7517], ["Y", 0.6399, 0.8884, 0.5776], ["Y", 0.6368, 0.8792, 0.9289], ["O", 0.724, 0.8072, 0.8009], ["O", 0.1112, 0.1614, 0.6949], ["Y", 0.5465, 0.5135, 0.5402], ["O", 0.1939, 0.6128, 0.6251], ["O", 0.4446, 0.2631, 0.9553], ["O", 0.7677, 0.8113, 0.718], ["O", 0.7908, 0.9883, 0.9557], ["Al", 0.771, 0.917, 0.7622], ["O", 0.3793, 0.746, 0.6681], ["Y", 0.9213, 0.397, 0.898], ["O", 0.9819, 0.1837, 0.5511], ["Y", 0.2303, 0.6309, 0.6958], ["O", 0.0718, 0.4539, 0.479], ["O", 0.4751, 0.4195, 0.8834], ["O", 0.6219, 0.1271, 0.9831], ["Y", 0.4578, 0.2176, 0.4963], ["O", 0.5191, 0.9777, 0.8878], ["O", 0.7001, 0.2152, 0.474], ["Y", 0.3023, 0.2313, 0.6946], ["O", 0.2633, 0.475, 0.9497], ["O", 0.0395, 0.2961, 0.7867], ["O", 0.6757, 0.7427, 0.8851], ["O", 0.3639, 0.6593, 0.5347], ["O", 0.5518, 0.7178, 0.9626], ["O", 0.0199, 0.7061, 0.808], ["Y", 0.0925, 0.8978, 0.8225], ["O", 0.7144, 0.0639, 0.7455], ["Y", 0.5751, 0.2204, 0.7575], ["Y", 0.2323, 0.5925, 0.8863], ["O", 0.0129, 0.5699, 0.5625], ["O", 0.9143, 0.0175, 0.667], ["O", 0.8501, 0.8329, 0.5813], ["O", 0.8745, 0.3619, 0.4448], ["O", 0.5653, 0.607, 0.8198], ["O", 0.9506, 0.9876, 0.479], ["O", 0.8489, 0.2119, 0.8888], ["O", 0.5368, 0.2617, 0.8217], ["Y", 0.1254, 0.9536, 0.6801], ["O", 0.9869, 0.8181, 0.9605], ["O", 0.6043, 0.6288, 0.6914], ["O", 0.4958, 0.3088, 0.5535], ["O", 0.4088, 0.696, 0.8829], ["O", 0.0301, 0.778, 0.6751], ["O", 0.1188, 0.1322, 0.4456], ["Y", 0.6649, 0.6211, 0.7583], ["O", 0.935, 0.8649, 0.8765], ["O", 0.3001, 0.1141, 0.532], ["O", 0.8692, 0.2638, 0.7002], ["O", 0.7331, 0.5049, 0.9422], ["O", 0.1172, 0.0279, 0.6102], ["O", 0.1289, 0.6393, 0.9862], ["Al", 0.369, 0.3584, 0.5873], ["Y", 0.2374, 0.2638, 0.9337], ["Y", 0.3264, 0.9622, 0.7593], ["O", 0.1761, 0.7997, 0.8904], ["Y", 0.9782, 0.1444, 0.7485], ["O", 0.1835, 0.8258, 0.7369], ["Y", 0.8512, 0.8283, 0.654], ["Y", 0.1734, 0.5832, 0.5231], ["Y", 0.8448, 0.6936, 0.8477], ["Y", 0.3164, 0.0526, 0.6041], ["Y", 0.7814, 0.2487, 0.551]]}, "structure_after_r2scan": {"lattice_angstrom": [[10.88, 0.0, 0.0], [0.0, 10.88, 0.0], [0.0, 0.0, 31.556]], "sites_fractional": [["Si", 0.018, 0.0251, 0.4337], ["Si", 0.2301, 0.2236, 0.4208], ["Si", 0.9941, 0.4531, 0.4357], ["Si", 0.2574, 0.76, 0.4266], ["Si", 0.4751, 0.9664, 0.4262], ["Si", 0.7645, 0.2726, 0.4306], ["Si", 0.524, 0.5091, 0.4315], ["Si", 0.7222, 0.7237, 0.436], ["Si", 0.1188, 0.367, 0.383], ["Si", 0.3763, 0.1135, 0.3839], ["Si", 0.1181, 0.878, 0.3887], ["Si", 0.3734, 0.6143, 0.3897], ["Si", 0.6293, 0.3776, 0.386], ["Si", 0.8707, 0.1225, 0.389], ["Si", 0.6247, 0.8608, 0.3869], ["Si", 0.8815, 0.618, 0.3974], ["Si", 0.9927, 0.2435, 0.3427], ["Si", 0.2445, 0.9942, 0.3429], ["Si", 0.9941, 0.7459, 0.3477], ["Si", 0.2482, 0.4972, 0.3443], ["Si", 0.5012, 0.2497, 0.3446], ["Si", 0.7469, 0.996, 0.3455], ["Si", 0.4937, 0.742, 0.3443], ["Si", 0.7577, 0.5051, 0.346], ["Si", 0.125, 0.125, 0.3017], ["Si", 0.375, 0.375, 0.3017], ["Si", 0.125, 0.625, 0.3017], ["Si", 0.375, 0.875, 0.3017], ["Si", 0.625, 0.125, 0.3017], ["Si", 0.875, 0.375, 0.3017], ["Si", 0.625, 0.625, 0.3017], ["Si", 0.875, 0.875, 0.3017], ["Si", 0.0, 0.0, 0.2586], ["Si", 0.25, 0.25, 0.2586], ["Si", 0.0, 0.5, 0.2586], ["Si", 0.25, 0.75, 0.2586], ["Si", 0.5, 0.0, 0.2586], ["Si", 0.75, 0.25, 0.2586], ["Si", 0.5, 0.5, 0.2586], ["Si", 0.75, 0.75, 0.2586], ["Si", 0.125, 0.375, 0.2155], ["Si", 0.375, 0.125, 0.2155], ["Si", 0.125, 0.875, 0.2155], ["Si", 0.375, 0.625, 0.2155], ["Si", 0.625, 0.375, 0.2155], ["Si", 0.875, 0.125, 0.2155], ["Si", 0.625, 0.875, 0.2155], ["Si", 0.875, 0.625, 0.2155], ["Si", 0.0, 0.25, 0.1724], ["Si", 0.25, 0.0, 0.1724], ["Si", 0.0, 0.75, 0.1724], ["Si", 0.25, 0.5, 0.1724], ["Si", 0.5, 0.25, 0.1724], ["Si", 0.75, 0.0, 0.1724], ["Si", 0.5, 0.75, 0.1724], ["Si", 0.75, 0.5, 0.1724], ["Si", 0.125, 0.125, 0.1293], ["Si", 0.375, 0.375, 0.1293], ["Si", 0.125, 0.625, 0.1293], ["Si", 0.375, 0.875, 0.1293], ["Si", 0.625, 0.125, 0.1293], ["Si", 0.875, 0.375, 0.1293], ["Si", 0.625, 0.625, 0.1293], ["Si", 0.875, 0.875, 0.1293], ["Si", 0.0, 0.0023, 0.0862], ["Si", 0.2486, 0.2529, 0.0862], ["Si", 0.9977, 0.5029, 0.0853], ["Si", 0.2493, 0.7522, 0.0875], ["Si", 0.5019, 0.0005, 0.088], ["Si", 0.7438, 0.2571, 0.0866], ["Si", 0.5019, 0.4994, 0.0844], ["Si", 0.7507, 0.7497, 0.0849], ["Si", 0.1288, 0.3814, 0.0422], ["Si", 0.3798, 0.1287, 0.0466], ["Si", 0.1328, 0.8839, 0.0445], ["Si", 0.3721, 0.6267, 0.044], ["Si", 0.6271, 0.3793, 0.0382], ["Si", 0.875, 0.1357, 0.0462], ["Si", 0.6289, 0.8825, 0.0435], ["Si", 0.8749, 0.628, 0.04], ["Si", 0.9818, 0.2723, 0.0027], ["Si", 0.2799, 0.9904, 0.0022], ["Si", 0.0261, 0.7435, 0.0037], ["Si", 0.2294, 0.5316, 0.9982], ["Si", 0.5131, 0.2296, 0.9999], ["Si", 0.7348, 0.0374, 0.0026], ["Si", 0.4765, 0.7751, 0.0052], ["Si", 0.7762, 0.4822, 0.9941], ["O", 0.0762, 0.5594, 0.728], ["Y", 0.3894, 0.6835, 0.6012], ["O", 0.244, 0.0592, 0.9589], ["O", 0.1054, 0.0759, 0.8735], ["O", 0.0373, 0.2017, 0.9621], ["Y", 0.0106, 0.5086, 0.7968], ["O", 0.3418, 0.2243, 0.6149], ["Y", 0.9365, 0.0823, 0.9119], ["O", 0.0598, 0.4343, 0.644], ["O", 0.8508, 0.5742, 0.7501], ["Y", 0.8154, 0.6367, 0.566], ["O", 0.2362, 0.472, 0.8263], ["O", 0.8892, 0.3812, 0.9839], ["O", 0.3194, 0.9132, 0.8276], ["Y", 0.009, 0.2196, 0.6403], ["Y", 0.9904, 0.981, 0.5561], ["Y", 0.5097, 0.8092, 0.8307], ["O", 0.2942, 0.2875, 0.461], ["O", 0.4336, 0.8864, 0.5746], ["Y", 0.4992, 0.8349, 0.6884], ["O", 0.1682, 0.1027, 0.7892], ["O", 0.652, 0.9399, 0.6465], ["Y", 0.5214, 0.4799, 0.6815], ["Y", 0.4539, 0.4751, 0.8177], ["O", 0.4817, 0.8354, 0.7556], ["O", 0.493, 0.4333, 0.4741], ["Al", 0.0281, 0.7821, 0.9108], ["Y", 0.743, 0.0044, 0.4766], ["Y", 0.7384, 0.1369, 0.6723], ["O", 0.4268, 0.1338, 0.7391], ["Y", 0.1555, 0.252, 0.5144], ["O", 0.3668, 0.866, 0.4412], ["Y", 0.5179, 0.227, 0.8829], ["O", 0.2581, 0.3912, 0.549], ["Y", 0.9083, 0.4786, 0.6926], ["O", 0.1052, 0.3669, 0.8939], ["O", 0.6164, 0.6934, 0.5721], ["O", 0.8858, 0.6042, 0.6314], ["O", 0.8596, 0.5188, 0.8436], ["O", 0.7393, 0.46, 0.5445], ["O", 0.6171, 0.6199, 0.449], ["O", 0.3305, 0.9769, 0.663], ["O", 0.0101, 0.6253, 0.9002], ["O", 0.4519, 0.4868, 0.6033], ["O", 0.2041, 0.7202, 0.4722], ["O", 0.5871, 0.2799, 0.684], ["Y", 0.2931, 0.9842, 0.8927], ["Y", 0.5657, 0.5926, 0.9074], ["Y", 0.9979, 0.7548, 0.7408], ["O", 0.9313, 0.9843, 0.781], ["Y", 0.3305, 0.8528, 0.5142], ["O", 0.8172, 0.224, 0.6147], ["Y", 0.1717, 0.2568, 0.8357], ["O", 0.3207, 0.1978, 0.8833], ["Al", 0.0391, 0.566, 0.6104], ["O", 0.3362, 0.4077, 0.6906], ["O", 0.7515, 0.7996, 0.4788], ["O", 0.1723, 0.9009, 0.5471], ["O", 0.7296, 0.0483, 0.5404], ["O", 0.382, 0.884, 0.9873], ["O", 0.5267, 0.0177, 0.4716], ["O", 0.5547, 0.4639, 0.7501], ["Y", 0.6421, 0.8984, 0.5789], ["Y", 0.6216, 0.8964, 0.9313], ["O", 0.7126, 0.8428, 0.8026], ["O", 0.1392, 0.159, 0.6939], ["Y", 0.55, 0.5154, 0.5376], ["O", 0.1942, 0.6199, 0.609], ["O", 0.4441, 0.2652, 0.9567], ["O", 0.805, 0.8269, 0.7259], ["O", 0.7865, 0.9932, 0.9567], ["Al", 0.7804, 0.9452, 0.7649], ["O", 0.3789, 0.6779, 0.6707], ["Y", 0.9058, 0.4217, 0.9008], ["O", 0.9803, 0.1917, 0.5422], ["Y", 0.2173, 0.5565, 0.6795], ["O", 0.0791, 0.4512, 0.4779], ["O", 0.514, 0.4218, 0.8824], ["O", 0.6177, 0.1243, 0.9872], ["Y", 0.4651, 0.2208, 0.4923], ["O", 0.5047, 0.993, 0.8899], ["O", 0.6992, 0.2151, 0.473], ["Y", 0.3382, 0.208, 0.6844], ["O", 0.2715, 0.4822, 0.9519], ["O", 0.0195, 0.312, 0.7923], ["O", 0.6631, 0.7629, 0.8866], ["O", 0.3685, 0.6572, 0.5327], ["O", 0.5383, 0.7255, 0.9618], ["O", 0.0126, 0.7247, 0.8091], ["Y", 0.0831, 0.9246, 0.8241], ["O", 0.7182, 0.0852, 0.7437], ["Y", 0.5827, 0.2441, 0.7551], ["Y", 0.2148, 0.5833, 0.8862], ["O", 0.006, 0.5764, 0.5564], ["O", 0.9178, 0.0233, 0.6697], ["O", 0.8471, 0.8433, 0.583], ["O", 0.8761, 0.3623, 0.4469], ["O", 0.5879, 0.6267, 0.818], ["O", 0.9533, 0.9877, 0.4783], ["O", 0.8334, 0.2343, 0.8945], ["O", 0.5044, 0.2724, 0.8167], ["Y", 0.1251, 0.9533, 0.6746], ["O", 0.9834, 0.8184, 0.9626], ["O", 0.6235, 0.6653, 0.6871], ["O", 0.513, 0.3084, 0.5499], ["O", 0.4016, 0.6585, 0.8722], ["O", 0.0291, 0.778, 0.6715], ["O", 0.1228, 0.1336, 0.4451], ["Y", 0.6702, 0.6588, 0.7551], ["O", 0.9327, 0.879, 0.8789], ["O", 0.3132, 0.1229, 0.5268], ["O", 0.8954, 0.2784, 0.6983], ["O", 0.7371, 0.5183, 0.9463], ["O", 0.1027, 0.0565, 0.6093], ["O", 0.127, 0.6383, 0.9891], ["Al", 0.3837, 0.3476, 0.5833], ["Y", 0.2312, 0.2714, 0.9394], ["Y", 0.3196, 0.9819, 0.7641], ["O", 0.1778, 0.8113, 0.8941], ["Y", 0.0039, 0.1582, 0.7497], ["O", 0.1526, 0.8875, 0.7416], ["Y", 0.8394, 0.8287, 0.6568], ["Y", 0.1829, 0.5704, 0.5245], ["Y", 0.8311, 0.7212, 0.847], ["Y", 0.2984, 0.0375, 0.5924], ["Y", 0.785, 0.2583, 0.55]]}, "definitions": "The barrier for holes is the channel's valence edge less the insulator's, and that for electrons is the insulator's conduction edge less the channel's. By our own rule, the glass's valence edge passes over one filled level for every 20 anions, which in oxides usually puts it 0.2 to 0.7 eV under the highest, and with nitrogen can put it further. Its conduction edge passes over up to as many empty levels that are spread over fewer than ten atoms.", "run_times": ["r²SCAN and HSE06 on the channel's crystal in our DFT code (8 atoms): 26 s on 16 vCPUs (Intel Xeon).", "melt, quench and vibrations of the glass with PET-MAD, 6 runs (100 atoms): 1,407 to 1,757 s each on 4 vCPUs (AMD EPYC).", "r²SCAN relaxation of the glass in our DFT code, 6 runs (100 atoms): 154 to 314 s each on 16 vCPUs (AMD EPYC).", "levels of the glass in our DFT code, once with HSE06 and twice with dielectric-dependent PBE0, 6 runs (100 atoms): 286 to 358 s each on 16 vCPUs (AMD EPYC, Intel Xeon).", "melt and quench of the insulator on the channel with PET-MAD, 10 runs (214 atoms): 982 to 1,627 s each on 16 vCPUs (AMD EPYC).", "r²SCAN relaxation of the stack in our DFT code, 10 runs (214 atoms): 129 to 300 s each on 16 vCPUs (AMD EPYC, Intel Xeon)."]}